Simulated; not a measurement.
{"title": "HBr splitting its H–Br bond, from starts over Sn and O, on bare rutile SnO₂(110)", "sort": "an etchant's dissociation", "process": "chemical etching, by neutral molecules or atoms in a vacuum, with no ions, light or solvent", "equation": "the surface + HBr(g) → Br (on 1 Sn) + H (on 1 O)", "notation": "A star marks an atom that is bound to the rest of the solid, a dot a dangling bond, and (g) one molecule or atom in the gas.", "surface": "bare rutile SnO₂(110).", "molecules": ["HBr, hydrogen bromide"], "series": [{"series": "A molecule parts over two of the surface's atoms (the proton's relay: none; the surface: bare rutile SnO₂(110); the atoms to which its halves are drawn: Sn and O)", "what_changes": "the etchant", "here": "HBr"}, {"series": "A molecule parts over two of the surface's atoms (the etchant: HBr; the proton's relay: none; the atoms to which its halves are drawn: a cation and O)", "what_changes": "the surface and its site", "here": "bare rutile SnO₂(110); Sn and O"}, {"series": "A molecule parts over two of the surface's atoms (the etchant: HBr; the proton's relay: none; the surface: bare rutile SnO₂(110); the atoms to which its halves are drawn: Sn and O; the earlier steps' gas: HBr)", "what_changes": "the number of earlier steps on that atom", "here": "0"}], "method": {"slab": "The slab was cut from the bulk crystal, with 4 trilayers, of which the lowest 2 are held. Its back is bare and relaxed. For this record DFT relaxed all but the 72 held atoms of the slab's 144 (Sn₄₈O₉₆), in a periodic cell of 11.71 by 11.71 Å at 70° (1.29 nm²) that is 27.5 Å high. The cell's sides and the held atoms' places were set beforehand, with our DFT code, another plane-wave PAW code.", "dft": "Plane-wave PAW DFT in VASP 6.6.1, with a cutoff of 500 eV, the Γ point alone, Gaussian smearing of 0.01 eV and a dipole correction. Each gas is one molecule in a box, at the same cutoff. The PAW datasets are VASP's Br_GW, H_GW, O_GW_new and Sn_d, whose projectors are applied in real space on slabs. Structures were converged on r²SCAN+rVV10's own forces, to 0.03 eV/Å unless a doubt says otherwise, by our optimiser, in which a learned potential only chooses the next point. Each energy is then a single point from a fresh start, with its total moment held at a whole number. Where a closed shell on a slab had orbitals that polarise easily, or a narrow gap, a start with opposed moments was tried too, and a triplet if that won, if the gap was narrow or, in r²SCAN+rVV10, if one atom had filled and empty levels close together. A molecule with a small gap was tried at other total moments. Other methods began from r²SCAN+rVV10's moments, and on a slab kept an open shell's total. The lowest state is given, and that search can miss a lower one. The values in HSE06-D3(BJ), rev-vdW-DF2 and RPBE are such single points on r²SCAN+rVV10's structures, and not those methods' own minima or saddles. RPBE has no dispersion term, so can put a state that dispersion binds, as it does a large adsorbed molecule, far too high. Short launches in RPBE start each run, seed its spins, and print the charges of r²SCAN+rVV10's orbitals, which they then hold still. Their energies and forces, of which VASP can warn, aren't used. HSE06's exact exchange is on VASP's coarser grid (PRECFOCK = Fast), which by an estimate puts about 1% of such cases off by 0.02 to 0.05 eV, or over 10% of a small value.", "search": "Paths were searched with the potential PET-MAD (PET-MAD-S 1.6, learned from r²SCAN without spin), with D3(BJ) added. From 2 choices of reacting atoms it relaxed 80 poses with the bonds half made, tried to climb from 1 of them to saddles, and drove the bonds from 10 other starts, and found 10 paths, repeats included. One of the lowest paths was then tried in DFT. A lower path, or another reaction altogether, may exist. Any barrier between the gas and the path's start wasn't searched for in DFT. Beside those counts, a second search from 21 new starts, with another learned potential, offered DFT no further path.", "zero_point_terms": "They are harmonic, from the vibrations of 11 atoms at and around the reacting bonds, with all the others held. DFT's are from central differences of 0.03 Å, which soften the turning of an X–H, so that a free H₂'s or HF's reads up to about 200i cm⁻¹. "}, "known_errors": ["This sort of step hasn't been checked against measurements. Where 17 saddles from the same search were set against experiments, mostly for small molecules on silicon and metals, r²SCAN+rVV10's energy from the gas was off by 0.38 eV on average (70% of their mean size), and too low in 16. These checks, and any counts of repeated searches, are from calculations in our DFT code, another code. The quickest 26 of 28 steps that were searched afresh in both codes had the same sort of outcome, though in one a search found only a part of the path. Their r²SCAN+rVV10 barriers and other energies differed by a mean 0.018 eV (under 2%), and by at most 0.05 eV but for two reaction energies (0.13 and 0.28 eV), whose searches probably found different products. The other 2 weren't compared.", "In a random 44 steps with a whole barrier, a harder search from another seed moved that by a mean 0.04 eV (3%), and lowered no highest saddle by over 0.05 eV, but in two it found only a barrier 0.3 or 0.5 eV (5 or 48%) higher. Of eight with a partial or stray path, it lowered one by 1.05 eV (75% of those barriers' mean). Of 11 with no barrier, it gave a saddle in one. ", "Energies are electronic ones, extrapolated to no smearing, with no zero-point, thermal or entropy terms and no spin–orbit coupling. They hold for this slab and coverage, and the slab's size wasn't varied for this case."], "doubts": ["Binding on this face changes with the number of layers. On the bare slab, split water is bound about 0.1 eV (6%) more weakly than with five or six."], "reacting_bonds": {"mechanism_searched": "The molecule's Br is drawn towards Sn, but may end elsewhere. Its H is drawn towards O, but may end elsewhere.", "site_and_mechanism": "over two atoms that aren't bonded", "bonds_to_break": ["Br145–H146"], "pairs_that_the_search_drew_together": ["Sn115–Br145", "O142–H146"]}, "outcome": "No barrier was found along this path. DFT followed it downhill to the reacted state. It starts 0.33 eV below the reactants apart, with the gas's nearest atom 2.6 Å from one of the surface's.", "values": [{"quantity": "barrier from the path's start to its end", "definition": "No saddle was found, in r²SCAN+rVV10. The other methods didn't test that.", "eV": {"r²SCAN+rVV10": 0.0}}, {"quantity": "reaction energy", "definition": "The energy of the path's end less that of the reactants apart. It's negative where the step releases energy. The product is the minimum in which this path ends, and may not be the lowest.", "eV": {"r²SCAN+rVV10": -2.62, "HSE06-D3(BJ)": -2.7, "rev-vdW-DF2": -2.3, "RPBE": -1.64}, "agreement": "The slab's 3 methods with dispersion agree on the sign, and span 0.40 eV, or 15% of r²SCAN+rVV10's value. RPBE, without dispersion, has the same sign as r²SCAN+rVV10.", "zero_point_term_to_add_eV": {"r²SCAN+rVV10": 0.16}}], "notes": ["A separate search over sites and conformers found no product of this equation alone that lies more than 0.05 eV below this path's."], "states": {"about": "All of these are r²SCAN+rVV10's, unless a key names another method. An atom's number is its place in the cell, and a bonded neighbour is any atom within about 1.3 times the sum of the covalent radii, which at a saddle can be a mere contact. Energies count from the surface before the step, with any arriving gas far away. Stiff vibrations are the harmonic ones above 1300 cm⁻¹, of the atoms around the reacting bonds alone. A slab's gap and edges are those of the whole thin slab at its k-points, surface states and underside included, so they aren't the material's own. Where a molecule has no bound empty level, its LUMO is a state of its box. The dipole is the whole cell's, and is positive where its positive end is on top. Bader's charges are from VASP's smooth valence density, in basins that critic2 found, and in tests lay up to 0.23 e from those of our DFT code (about 6% of Si's, and 10% of H's). ", "in_order": [{"state": "the surface before the step", "is": "a minimum", "bonded_neighbours_Å": {"Sn115": "O103 1.99, O133 2.05, O138 2.05, O127 2.05, O132 2.05", "O142": "Sn124 1.98, Sn123 1.98"}, "bader_charges_e": {"Sn115": 2.49, "O142": -1.19}, "gap_eV": {"r²SCAN+rVV10": 1.41, "HSE06-D3(BJ)": 2.39}, "band_edges_from_the_vacuum_eV": {"r²SCAN+rVV10": {"highest_filled": -7.83, "lowest_empty": -6.43}, "HSE06-D3(BJ)": {"highest_filled": -8.66, "lowest_empty": -6.28}}, "dipole_e_Å": -0.03}, {"state": "the arriving gas", "is": "a molecule of HBr", "lengths_Å": {"Br145–H146": 1.42}, "stiff_vibrations_per_cm": [2650], "bonded_neighbours_Å": {"Br145": "H146 1.42", "H146": "Br145 1.42"}, "bader_charges_e": {"Br145": -0.13, "H146": 0.13}, "homo_lumo_gap_eV": {"r²SCAN+rVV10": 6.77, "HSE06-D3(BJ)": 7.31}}, {"state": "the path's start", "is": "no minimum, but the point from which DFT's free relaxation began, as the potential's search placed it", "energy_eV": -0.33, "lengths_Å": {"Br145–H146": 1.43, "Sn115–Br145": 4.42, "O142–H146": 2.61}}, {"state": "the path's end", "is": "a minimum", "energy_eV": -2.62, "lengths_Å": {"Br145–H146": 2.45, "Sn115–Br145": 2.55, "O142–H146": 0.98}, "stiff_vibrations_per_cm": [3496], "bonded_neighbours_Å": {"Sn115": "O138 2.07, O133 2.07, O132 2.10, O127 2.10, O103 2.10, Br145 2.55", "O142": "H146 0.98, Sn124 2.11, Sn123 2.11", "Br145": "Sn115 2.55", "H146": "O142 0.98"}, "bader_charges_e": {"Sn115": 2.43, "O142": -1.3, "Br145": -0.52, "H146": 0.66, "sum over the atoms from the gas": 0.13}, "gap_eV": {"r²SCAN+rVV10": 1.39, "HSE06-D3(BJ)": 2.25}, "dipole_e_Å": -0.01}]}, "structures": {"about": "Positions in Å of the reacting groups and the atoms that hold them, with the vacuum along +z. The minima and saddles are r²SCAN+rVV10's. The slab is periodic in its plane, so two bonded atoms may be printed a cell apart.", "the path's start": "O103 9.78 2.75 15.36; Sn115 9.78 2.75 17.36; Sn123 6.55 4.58 17.75; Sn124 9.17 6.41 17.75; O127 10.38 4.69 17.62; O132 7.76 2.86 17.62; O133 11.81 2.64 17.63; O138 9.19 0.81 17.63; O142 7.86 5.50 18.93; Br145 9.19 3.42 21.69; H146 8.43 4.57 21.30", "the path's end": "O103 9.79 2.74 15.43; Sn115 9.79 2.75 17.54; Sn123 6.49 4.54 17.61; Sn124 9.23 6.45 17.61; O127 10.38 4.75 17.46; O132 7.69 2.87 17.45; O133 11.86 2.67 17.53; O138 9.15 0.77 17.53; O142 7.87 5.49 18.90; Br145 9.66 2.93 20.08; H146 8.28 4.89 19.56"}, "run_times": ["search for the step's paths with the learned potential PET-MAD and D3(BJ) (146 atoms): 522 s on 16 vCPUs (Intel Xeon).", "starts for a second search with the learned potential PET-MAD and D3(BJ) (146 atoms): 429 s on 8 vCPUs (AMD EPYC).", "searches for saddles and their ends with a learned potential, and not DFT (146 atoms): 4 s on one shared H100.", "r²SCAN+rVV10 relaxation in VASP, with the learned potential PET-MAD choosing the steps (144 atoms): 1,544 s on 16 vCPUs (AMD EPYC).", "r²SCAN+rVV10 single point in VASP, after a rough start in RPBE, 4 runs (144 to 146 atoms): 383 to 694 s each on 32 vCPUs (AMD EPYC, Intel Xeon).", "r²SCAN+rVV10 relaxation of a molecule in VASP, with the learned potential PET-MAD choosing the steps (2 atoms): 61 s on 8 vCPUs (AMD EPYC).", "r²SCAN+rVV10 single point of a molecule in VASP, after a rough start in RPBE (2 atoms): 95 s on 8 vCPUs (AMD EPYC).", "r²SCAN+rVV10 search for saddles and their ends in VASP, with the learned potential PET-MAD choosing the steps (146 atoms): 2,331 s on 32 vCPUs (AMD EPYC).", "search for the lowest product with the learned potential PET-MAD and D3(BJ) (146 atoms): 367 s on 16 vCPUs (AMD EPYC).", "r²SCAN+rVV10 relaxation in VASP, with the learned potential PET-MAD choosing the steps (146 atoms): 1,880 s on 32 vCPUs (AMD EPYC).", "rev-vdW-DF2 single point of a molecule in VASP, after a rough start in RPBE (2 atoms): 32 s on 8 vCPUs (AMD EPYC).", "RPBE single point of a molecule in VASP, after a rough start in RPBE (2 atoms): 15 s on 8 vCPUs (AMD EPYC).", "HSE06-D3(BJ) single point of a molecule in VASP, after a rough start in RPBE (2 atoms): 23 s on 8 vCPUs (AMD EPYC).", "rev-vdW-DF2 single point in VASP, after a rough start in RPBE, 2 runs (144 to 146 atoms): 1,014 to 1,018 s each on 16 vCPUs (Intel Xeon).", "RPBE single point in VASP, after a rough start in RPBE, 2 runs (144 to 146 atoms): 1,093 to 1,210 s each on 16 vCPUs (AMD EPYC, Intel Xeon).", "HSE06-D3(BJ) single point in VASP, after a rough start in RPBE, 2 runs (144 to 146 atoms): 1,552 to 2,020 s each on 32 vCPUs (AMD EPYC, Intel Xeon).", "r²SCAN+rVV10 force constants by finite differences in VASP, 2 runs (144 to 146 atoms): 10,025 to 11,480 s each on 32 vCPUs (AMD EPYC).", "r²SCAN+rVV10 force constants by finite differences in VASP (2 atoms): 238 s on 8 vCPUs (AMD EPYC)."]}